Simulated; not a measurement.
{"formula": "GdFe6Ga6", "space_group": "Immm", "property": "magnetic moments under pressure", "method": {"name": "r²SCAN, from cells of slightly less and more volume with the shape and atoms relaxed, at 0 K", "program": "dft", "known_error": "In our tests of r²SCAN on three strongly magnetic metals, the net moment's fall with pressure was within 12% of the measured one in two of them, but three times too small in YFe₂, and in 29 crystals whose d ln m/d ln V was 1 or more, another meta-GGA found no magnetic order in half, and typically differed by a factor of two in the rest."}, "notes": ["The remaining notes are on the crystal's structure and ground state.", "r²SCAN can give a metal moments that are too large, or that the real one lacks, and can choose the wrong order."], "structure": {"cell": {"a": 5.014, "b": 8.578, "c": 8.64}, "sites": [["Gd", "2a", 0, 0, 0], ["Fe", "4h", 0, 0.2583, 0.5], ["Fe", "8k", 0.25, 0.25, 0.25], ["Ga", "4g", 0, 0.3353, 0], ["Ga", "4i", 0, 0, 0.3466], ["Ga", "4j", 0.5, 0, 0.1901]], "relaxed_in": "r²SCAN", "starting_structure": "a calculated one from the Open Quantum Materials Database"}, "values": {"log_moment_slope_with_log_volume": 0.8, "hydrostatic_bulk_modulus_GPa": 121}, "ground_state": {"method": "r²SCAN", "program": "dft", "energy_above_hull_meV_per_atom": 0, "magnetic_order": "ferrimagnetic"}, "notes_on_the_results": {"notes": ["With 2% less and more volume (steps of 0.02 in ln V), and the shape and atoms relaxed, in the same magnetic order, the pressure changes by +2.59 and −2.25 GPa, which is a bulk modulus of 121 GPa. Each 1% of volume changes a by 0.31%, b by 0.35% and c by 0.34%.", "The integral of the spin density's size, which is 1.85 μB per atom, changes by −1.50% when squeezed and by +1.69% when stretched, so d ln m/d ln V is 0.80. The net moment changes by −0.165 and +0.220 μB per formula unit."]}, "run_times": {"this_property": ["r²SCAN relaxation in a fixed cell, 6 runs (13 atoms, 500 k-points, spin-polarised): from 27 s (2 steps) to 2.0 min (4 steps) on 16 vCPUs, summing to 5.0 min."]}}